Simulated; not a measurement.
{"formula": "ScCoAl3", "space_group": "Pnma", "property": "optical response and colour of a metal", "method": {"name": "r²SCAN", "program": "dft", "known_error": "In our tests on 21 metals, its reflectance near 633 nm missed the measured one by 4 percentage points in the median, but by 19 to 28 in copper, TiN and AuAl₂, and in an earlier test by 38 in VN."}, "notes": ["The spectrum is that of independent particles, without local fields or spin–orbit coupling. The free electrons' damping isn't calculated, but taken as 0.1 eV. The transitions between bands are smeared by 0.1 eV, and their lifetimes, which would smooth peaks and dips, are left out.", "A reflectance is a flat surface's at normal incidence, and the colour is that of its mirror reflection in daylight. They and ε are means over polarisations. The film is free-standing and has that mean ε, and the sunlight is AM1.5G. The sphere is far smaller than the wavelength, and a value for a range is a mean over photon energy. The dip is the lowest clear local minimum from 390 to 750 nm, and its place is only rough.", "The lowest plasmon is taken as the first energy at which ε₁ rises through zero with an ε₂ under 2, or under 5 if that zero is sharp. The strongest peak of energy loss can lie far higher. Over 8 eV ε₁ often grazes zero, so the plasmon can be many eV wide, and another zero could have counted. Its energy hasn't been tested against measurement.", "The remaining notes are on the crystal's structure and ground state.", "r²SCAN puts the magnetic metals Cr, Fe and Co too low in energy beside many of their compounds, so one that has been made can seem unstable, most of all where that element is among its competing phases."], "structure": {"cell": {"a": 8.021, "b": 3.91, "c": 10.283}, "sites": [["Sc", "4c", 0.1992, 0.25, 0.0099], ["Co", "4c", 0.1245, 0.25, 0.3581], ["Al", "4c", 0.0483, 0.25, 0.5829], ["Al", "4c", 0.3432, 0.25, 0.7218], ["Al", "4c", 0.4008, 0.25, 0.2868]], "relaxed_in": "r²SCAN", "starting_structure": "a calculated one from the Alexandria database"}, "values": {"unscreened_plasma_energy_of_free_electrons_eV": 3.16, "least_unscreened_plasma_energy_over_polarisations_eV": 2.21, "polarisation_of_plasmon_and_onset": "along b", "lowest_plasmon_eV": 16.1, "interband_onset_eV": null, "reflectance_percent": {"450 nm": 50, "550 nm": 47, "633 nm": 43, "650 nm": 43}, "permittivity_at_633_nm": {"ε1": 5.1, "ε2": 14}, "dip_in_reflectance": {"wavelength_nm": 670, "reflectance_percent": 43}, "interband_ε2": {"0.5 eV": 65, "0.75 eV": 57, "1 eV": 37, "1.25 eV": 26, "1.5 eV": 15, "2 eV": 15, "3 eV": 15, "5 eV": 11}, "colour_CIELAB": {"L*": 74, "a*": -3, "b*": -4, "C*": 5}, "sunlight_absorbed_by_an_opaque_piece_percent": 44, "daylight_through_a_10_nm_film_percent": 26, "width_of_hyperbolic_range_eV": 0.0, "absorption_of_a_small_sphere_in_water_um2_per_um3": {"400 to 700 nm": 14, "700 to 1350 nm": 7.3}, "mean_interband_ε2_from_800_to_2500_nm": 39}, "ground_state": {"method": "r²SCAN", "program": "dft", "energy_above_hull_meV_per_atom": 73, "magnetic_order": "none"}, "notes_on_the_results": {"notes": ["The free electrons' plasma energy is 3.16 eV (2.2 along a, 4.3 along b and 2.5 along c). The plasmon is given for light polarised along b, where the crystal conducts best. That polarisation's ε₁ first rises through zero at 1.75 eV, but with an ε₂ of 9.9 that is too damped to count as a plasmon. The lowest zero that is sharp, or has little loss, is the plasmon at 16.10 eV.", "Up to 8 eV, the mean ε₂ of the transitions between bands has a local peak of 19 at 2.4 eV. For light polarised along b, the ε₂ of the transitions between bands is already over 1 at 0.3 eV, the lowest energy that is looked at, so no onset is given. A clear window, in which it stays under 1 just above the plasmon, is looked for only where the plasmon lies under 5 eV.", "At 633 nm, depending on the polarisation, it reflects 47% along a, 39% along b and 43% along c, a contrast of 8 points.", "Between 0.5 and 5 eV, a small sphere of it in water absorbs with its most prominent peak at 1.68 eV, where its cross-section for each volume is 13 μm² per μm³ and ε is −1.7 + 10i for the polarisation that absorbs most. By 5 eV that cross-section has risen further, to 49. The sphere's plasmon needs ε₁ near −3.5 and a small ε₂.", "From 2.53 eV to 3.93 eV, ε₁ is negative for one polarisation and positive for another, and that is the widest of several such stretches. But to count as hyperbolic it has to be larger in size than ε₂ in both, and no such range is 0.05 eV wide. Within that stretch it comes nearest at 3.61 eV, where ε is −1.9 + 11i along a, −0.01 + 15i along b and 1.8 + 11i along c."]}, "run_times": {"this_property": ["r²SCAN single point with independent-particle optics (20 atoms, 192 k-points, 96-point k-mesh for the optics, 213 bands, k·p interpolation between the k-points): 52 s on 16 vCPUs (AMD EPYC)."]}}